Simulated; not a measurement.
{"material": "amorphous SiO₂/largely crystalline HfO₂ with an oxide layer of 50% Ce and 50% Gd, at 10.9×10¹⁴ cations/cm²", "family": "thinner and thicker dipole layers between amorphous silica and largely crystalline hafnia", "design": {"dopant": "Ce", "codopant": "Gd", "share": 50, "cations": 12}, "added_cations_1e14_per_cm2": {"Ce": 5.44, "Gd": 5.44}, "method": "Learned potentials made this structure. NEP89 quenched the two films, and PET-MAD relaxed them, and then, with every mass set to 25 u, melted the middle of the stack at 5000 K, held it at 3200 K for 4.5 ps, cooled it to 1400 K in 9 ps and then to 100 K, and relaxed it. r²SCAN in VASP at 420 eV (PAW, Γ point, dipole correction) then relaxed it for up to 12 steps, towards 0.12 eV/Å. Atoms tagged 0 stayed where the potentials put them, and those tagged 2 moved as one body. A threshold shift is the vacuum step of a blank, which is the same stack with a layer of HfO₂, less this stack's. The learned potential is poor for open 4f shells, so it melted Y in place of Gd, and only the DFT relaxation tells the two apart. There Gd is trivalent, with its 4f electrons held in the core, so their levels are left out of the gap. Our DFT code has no PAW file of Eu, Gd or Yb with 4f in the core, so VASP calculated these cells. The undoped ones are our DFT code's. The blank's layer has as many cations as this one. What HSE06 adds to the blank is taken from a blank with eight. No cell was tested for whether bonds still join the silica to the hafnia.", "check_against_measurements": "At this dose the method failed its check. With La, Al and Y, mean shifts from the blank were 0.37 V off, where predicting no shift gives 0.29, though the three came out in the measured order. From the stack with no layer, which wasn't the check's zero, they were 0.20 V off. The measured values were interpolated or scaled from other doses, and the other elements and quantities are unchecked at this one. No measured shift was compared for Ce. Measured with Gd alone, in other stacks: about −0.35 V from a cap of unknown dose, though +0.11 V without the gate's silicon overlayer (Caraveo-Frescas et al., Applied Physics Letters, 2012).", "limits": "There is no silicon channel, gate metal or fixed charge, and the layer was put at the interface by hand. The potentials have no explicit long-range electrostatics. PET-MAD's energies favour large dipoles more than r²SCAN's do, so it probably exaggerates differences between layers. The slab's free faces can set its gap. The melt's height is fixed by an assumed volume for each oxide, which the added thickness mostly repeats.", "note": "This is one small glass. Its step scatters from glass to glass by 0.6 to 1.2 V, depending on the layer, so only the mean of many is a prediction. A state's shares are of its weight inside VASP's PAW spheres, and another division would give other shares.", "zero_of_the_shifts": "The blank only adds HfO₂ to HfO₂, which should shift nothing, yet its vacuum step lies 0.41 ± 0.05 V from that of the stack with no layer, for an unknown cause. So the zero of these shifts is unsure by about that much, and those from the blank were mostly more negative than the measured ones.", "threshold_shift_of_all_cells_V": {"mean": -0.702, "standard_error": 0.07, "cells": 125, "mean_from_the_stack_with_no_layer": -0.285}, "r2SCAN": {"vacuum_step_hafnia_less_silica_eV": 0.986, "slab_gap_eV": 1.01, "highest_filled_state_shares": {"Si": 0.0, "O": 0.94, "Hf": 0.05, "Ce": 0.0, "Gd": 0.0}, "lowest_empty_state_shares": {"Si": 0.0, "O": 0.0, "Hf": 0.0, "Ce": 1.0, "Gd": 0.0}, "threshold_shift_V": -2.65, "largest_force_left_eV_per_angstrom": 0.22, "dopants": {"Ce": {"effective_coordination_number": 5.03, "oxygen_bond_angstrom": 2.24, "share_of_its_oxygens_on_Si": 0.16, "share_of_its_oxygens_on_Hf": 0.68}, "Gd": {"effective_coordination_number": 5.71, "oxygen_bond_angstrom": 2.317, "share_of_its_oxygens_on_Si": 0.3, "share_of_its_oxygens_on_Hf": 0.5}}, "Si_O_Si_bridges": 42, "oxygens_on_one_Si": 11, "O_O_bonds": 0}, "structure_from_the_learned_potentials": {"cell_angstrom": [10.5, 10.5, 31.0], "elements": "Si O O Si O O O O O O O O O O Si O O O O Si O Si O Si O O O Si O O Si O Si Si O O O O O Si O O Si Si Si Si Si O O O O O O Si Si O O O Si Si Si Si O O O O O O Si Si O O O O O Hf O O Hf Hf O O O Hf Hf O Hf O Hf O O Hf O O O O O O O O O O Hf Hf O Hf O Hf Hf Hf O O Hf O O O O O O O O Hf O O O O O O Hf O O Hf O Hf Hf O Hf O Hf Hf Hf O O O Ce O O Gd O Ce O Ce O Gd Gd O O O O Gd O Gd O O Ce Ce O O O Gd O O O O O O Ce", "tags": "011000001100101101111111010100100110011011101011111001101100001100000110122221121212221222111222221221211121111121112211121121211222111122212122111111111111111111111111111111111", "positions_angstrom": [[5.218, 5.362, 8.065], [5.084, 8.59, 12.983], [8.616, 3.374, 9.397], [4.324, 3.213, 6.176], [1.137, 1.319, 5.992], [6.629, 0.207, 6.194], [0.399, 10.289, 8.146], [4.559, 6.758, 7.506], [2.792, 5.002, 9.686], [3.311, 0.351, 10.313], [2.836, 3.386, 5.534], [2.194, 7.564, 6.722], [1.022, 0.47, 11.694], [7.838, 1.337, 8.312], [1.802, 3.691, 9.373], [8.472, 5.885, 9.892], [4.456, 1.588, 6.305], [10.194, 8.962, 10.489], [3.45, 4.762, 12.216], [10.041, 10.444, 11.405], [5.736, 5.455, 9.586], [4.321, 9.926, 9.5], [9.28, 9.932, 12.69], [7.237, 3.022, 12.164], [0.028, 6.51, 5.574], [10.171, 6.699, 13.578], [10.154, 7.907, 7.727], [1.187, 7.011, 13.21], [5.563, 3.87, 5.3], [4.366, 4.037, 7.599], [2.592, 4.502, 13.576], [4.326, 9.26, 6.354], [7.028, 4.199, 6.002], [9.38, 4.748, 9.155], [2.239, 6.057, 14.128], [3.38, 8.829, 8.718], [7.637, 2.713, 6.21], [5.386, 9.198, 10.451], [3.869, 3.172, 18.083], [1.472, 2.885, 6.271], [7.249, 0.344, 14.117], [6.679, 7.129, 11.382], [5.284, 7.977, 11.525], [0.607, 7.782, 6.404], [2.96, 5.843, 11.105], [0.201, 0.11, 6.525], [8.775, 10.414, 14.217], [6.926, 2.034, 10.836], [1.766, 8.471, 13.647], [8.749, 2.747, 12.576], [6.081, 2.821, 13.273], [1.792, 2.91, 7.862], [9.182, 0.542, 6.213], [6.993, 5.737, 10.607], [8.138, 1.892, 9.781], [9.522, 5.233, 7.623], [2.108, 2.576, 10.503], [3.195, 1.251, 12.811], [10.381, 8.952, 8.959], [7.81, 1.194, 6.71], [5.103, 0.162, 6.746], [3.623, 8.076, 7.293], [0.381, 4.433, 9.641], [9.27, 0.871, 10.351], [5.194, 0.178, 8.354], [0.514, 9.245, 5.69], [6.644, 5.122, 7.297], [0.252, 3.848, 5.798], [9.777, 5.136, 6.036], [2.464, 1.24, 11.385], [3.587, 3.949, 14.745], [8.309, 4.967, 5.314], [2.106, 4.332, 19.905], [5.395, 8.339, 23.875], [5.396, 5.62, 23.691], [1.898, 6.875, 25.272], [1.898, 5.621, 23.691], [0.733, 3.994, 16.141], [9.047, 5.604, 21.571], [5.393, 1.619, 25.264], [7.035, 1.688, 21.892], [3.643, 0.326, 25.629], [3.76, 9.479, 22.068], [7.144, 9.457, 24.161], [0.146, 4.212, 24.178], [1.892, 3.094, 23.882], [5.676, 8.906, 18.166], [7.142, 2.767, 25.698], [8.892, 1.619, 25.267], [8.895, 3.098, 23.886], [6.311, 4.97, 17.266], [2.614, 3.485, 16.457], [0.406, 6.818, 21.349], [7.144, 8.021, 25.695], [1.888, 0.371, 23.677], [8.899, 5.626, 23.697], [8.892, 0.372, 23.678], [1.897, 8.341, 23.874], [3.492, 6.764, 20.826], [0.143, 2.766, 25.7], [5.393, 0.368, 23.677], [2.756, 5.462, 17.103], [3.645, 4.209, 24.171], [1.866, 0.356, 21.439], [0.143, 4.349, 21.926], [6.978, 3.288, 20.582], [3.647, 8.023, 25.693], [1.992, 5.536, 21.519], [5.183, 1.482, 17.773], [3.663, 3.068, 20.37], [10.427, 5.122, 18.578], [3.443, 4.2, 22.083], [5.396, 6.873, 25.273], [2.256, 1.486, 16.34], [7.015, 9.585, 22.081], [5.466, 1.83, 19.834], [7.142, 0.325, 25.634], [3.648, 5.578, 25.646], [5.369, 9.497, 20.082], [2.161, 1.652, 19.688], [8.495, 7.214, 20.546], [3.646, 9.458, 24.157], [7.333, 4.507, 22.122], [5.378, 2.14, 15.881], [7.146, 5.578, 25.651], [8.076, 4.561, 14.686], [8.896, 8.344, 23.883], [0.079, 9.629, 22.03], [8.802, 0.587, 21.491], [5.396, 3.094, 23.879], [0.153, 5.579, 25.654], [1.892, 1.619, 25.265], [3.628, 1.509, 21.709], [5.405, 0.441, 21.546], [10.244, 8.417, 20.3], [10.109, 7.983, 18.344], [0.147, 9.46, 24.159], [0.14, 0.325, 25.634], [8.898, 6.876, 25.279], [1.834, 0.258, 18.09], [7.145, 4.212, 24.176], [9.141, 6.282, 16.435], [3.643, 2.767, 25.695], [0.15, 8.022, 25.693], [1.718, 10.452, 14.741], [1.221, 9.537, 16.56], [8.901, 9.903, 19.887], [8.042, 6.34, 18.413], [4.507, 7.726, 16.997], [0.636, 6.17, 17.06], [3.984, 10.462, 17.928], [5.257, 7.687, 21.373], [7.04, 4.573, 11.681], [8.287, 6.977, 14.654], [9.896, 3.277, 14.338], [1.581, 6.555, 11.651], [5.96, 6.494, 14.691], [6.725, 0.206, 17.707], [0.029, 1.174, 18.142], [8.931, 9.829, 17.55], [8.589, 2.071, 19.993], [5.21, 0.895, 13.989], [3.825, 9.892, 15.014], [4.048, 7.033, 11.021], [0.042, 2.941, 19.612], [4.2, 7.738, 14.879], [7.414, 8.231, 17.482], [8.917, 9.129, 15.206], [1.524, 9.597, 19.813], [4.533, 5.6, 18.414], [5.886, 7.109, 19.328], [8.4, 4.588, 19.885], [9.908, 1.015, 14.706], [5.292, 4.345, 20.089], [0.184, 1.548, 21.395], [1.278, 3.649, 13.365], [6.125, 4.254, 15.226]]}, "structure_after_r2SCAN": {"cell_angstrom": [10.5, 10.5, 31.0], "elements": "Si O O Si O O O O O O O O O O Si O O O O Si O Si O Si O O O Si O O Si O Si Si O O O O O Si O O Si Si Si Si Si O O O O O O Si Si O O O Si Si Si Si O O O O O O Si Si O O O O O Hf O O Hf Hf O O O Hf Hf O Hf O Hf O O Hf O O O O O O O O O O Hf Hf O Hf O Hf Hf Hf O O Hf O O O O O O O O Hf O O O O O O Hf O O Hf O Hf Hf O Hf O Hf Hf Hf O O O Ce O O Gd O Ce O Ce O Gd Gd O O O O Gd O Gd O O Ce Ce O O O Gd O O O O O O Ce", "tags": "011000001100101101111111010100100110011011101011111001101100001100000110122221121212221222111222221221211121111121112211121121211222111122212122111111111111111111111111111111111", "positions_angstrom": [[5.218, 5.362, 8.065], [5.102, 8.653, 12.98], [8.651, 3.34, 9.401], [4.324, 3.213, 6.176], [1.137, 1.319, 5.992], [6.629, 0.207, 6.194], [0.399, 10.289, 8.146], [4.559, 6.758, 7.506], [2.801, 4.992, 9.675], [3.331, 0.341, 10.322], [2.836, 3.386, 5.534], [2.194, 7.564, 6.722], [0.974, 0.421, 11.569], [7.838, 1.337, 8.312], [1.799, 3.689, 9.37], [8.434, 5.839, 9.907], [4.456, 1.588, 6.305], [10.144, 8.921, 10.473], [3.32, 4.691, 12.233], [9.984, 10.401, 11.38], [5.717, 5.464, 9.584], [4.327, 9.917, 9.502], [9.284, 9.85, 12.672], [7.094, 2.929, 12.123], [0.028, 6.51, 5.574], [9.923, 6.599, 13.44], [10.154, 7.907, 7.727], [0.955, 6.87, 13.126], [5.563, 3.87, 5.3], [4.366, 4.037, 7.599], [2.372, 4.347, 13.52], [4.326, 9.26, 6.354], [7.028, 4.199, 6.002], [9.375, 4.736, 9.163], [1.946, 5.878, 14.092], [3.38, 8.829, 8.718], [7.637, 2.713, 6.21], [5.377, 9.118, 10.414], [3.68, 2.803, 17.977], [1.472, 2.885, 6.271], [7.175, 0.226, 14.017], [6.65, 7.087, 11.414], [5.266, 7.952, 11.554], [0.607, 7.782, 6.404], [2.898, 5.801, 11.122], [0.201, 0.11, 6.525], [8.694, 10.318, 14.163], [6.802, 2.029, 10.726], [1.605, 8.309, 13.522], [8.608, 2.589, 12.489], [5.909, 2.634, 13.173], [1.792, 2.91, 7.862], [9.182, 0.542, 6.213], [6.962, 5.694, 10.636], [8.099, 1.885, 9.784], [9.522, 5.233, 7.623], [2.092, 2.551, 10.469], [3.075, 1.202, 12.796], [10.381, 8.952, 8.959], [7.81, 1.194, 6.71], [5.103, 0.162, 6.746], [3.623, 8.076, 7.293], [0.387, 4.444, 9.624], [9.169, 0.798, 10.344], [5.194, 0.178, 8.354], [0.514, 9.245, 5.69], [6.644, 5.122, 7.297], [0.252, 3.848, 5.798], [9.777, 5.136, 6.036], [2.408, 1.21, 11.351], [3.341, 3.736, 14.675], [8.309, 4.967, 5.314], [1.907, 3.915, 19.701], [5.143, 7.864, 23.662], [5.144, 5.145, 23.478], [1.646, 6.4, 25.06], [1.646, 5.146, 23.478], [0.572, 3.691, 16.13], [8.827, 5.154, 21.376], [5.141, 1.144, 25.051], [6.839, 1.196, 21.678], [3.391, -0.149, 25.416], [3.533, 8.989, 21.853], [6.892, 8.982, 23.948], [-0.106, 3.737, 23.966], [1.64, 2.619, 23.669], [5.478, 8.529, 17.946], [6.89, 2.291, 25.485], [8.64, 1.144, 25.054], [8.643, 2.622, 23.673], [6.103, 4.649, 17.144], [2.444, 3.194, 16.396], [0.208, 6.399, 21.16], [6.892, 7.546, 25.482], [1.636, -0.104, 23.465], [8.647, 5.15, 23.484], [8.64, -0.103, 23.465], [1.645, 7.866, 23.662], [3.312, 6.263, 20.523], [-0.109, 2.291, 25.487], [5.141, -0.107, 23.464], [2.583, 5.146, 17.011], [3.393, 3.734, 23.958], [1.639, -0.063, 21.27], [-0.078, 3.914, 21.68], [6.771, 2.844, 20.407], [3.395, 7.548, 25.48], [1.775, 5.117, 21.316], [4.95, 1.116, 17.631], [3.444, 2.632, 20.218], [10.225, 4.87, 18.533], [3.182, 3.754, 21.886], [5.144, 6.398, 25.061], [2.048, 1.2, 16.247], [6.638, 9.012, 21.88], [5.238, 1.413, 19.672], [6.89, -0.15, 25.421], [3.396, 5.103, 25.433], [5.102, 9.133, 19.85], [1.95, 1.249, 19.516], [8.293, 6.791, 20.397], [3.394, 8.982, 23.944], [7.133, 4.034, 21.925], [5.14, 1.876, 15.772], [6.894, 5.103, 25.438], [7.786, 4.421, 14.537], [8.644, 7.869, 23.67], [-0.157, 9.216, 21.832], [8.663, 0.226, 21.317], [5.144, 2.618, 23.666], [-0.099, 5.104, 25.441], [1.64, 1.144, 25.052], [3.403, 1.041, 21.523], [5.183, 0.011, 21.355], [9.996, 7.999, 20.165], [9.849, 7.659, 18.188], [-0.105, 8.984, 23.946], [-0.112, -0.151, 25.421], [8.646, 6.401, 25.066], [1.648, -0.132, 17.971], [6.893, 3.736, 23.963], [9.046, 5.887, 16.252], [3.391, 2.292, 25.482], [-0.102, 7.547, 25.48], [1.484, 10.27, 14.654], [1.117, 9.185, 16.408], [8.64, 9.485, 19.778], [7.853, 5.97, 18.228], [4.219, 7.458, 16.81], [0.504, 5.926, 17.0], [3.763, 10.104, 17.748], [5.066, 7.354, 21.201], [6.95, 4.504, 11.681], [8.031, 6.884, 14.691], [9.696, 3.222, 14.308], [1.466, 6.454, 11.586], [5.65, 6.309, 14.56], [6.488, -0.16, 17.543], [-0.174, 0.761, 17.978], [8.706, 9.567, 17.447], [8.409, 1.666, 19.813], [5.068, 0.612, 13.888], [3.598, 9.663, 14.911], [3.999, 6.991, 11.144], [-0.159, 2.602, 19.417], [3.933, 7.547, 14.723], [7.165, 7.84, 17.058], [8.856, 9.023, 15.127], [1.286, 9.199, 19.639], [4.277, 5.259, 18.435], [5.746, 6.803, 19.107], [8.155, 4.162, 19.689], [9.79, 0.943, 14.66], [5.092, 3.901, 19.983], [-0.007, 1.149, 21.217], [1.069, 3.507, 13.208], [5.857, 4.038, 15.109]]}, "run_times": ["melt and quench of 2 cells with the learned potential PET-MAD, 64 runs (177 atoms): 2,506 to 5,642 s each on 4 vCPUs (AMD EPYC, Intel Xeon).", "r²SCAN relaxation in VASP, 128 runs (177 atoms): 2,319 to 20,330 s each on 16 vCPUs (AMD EPYC, Intel Xeon).", "HSE06 single point in VASP, 4 runs (177 atoms): 1,984 to 5,320 s each on 16 vCPUs (AMD EPYC)."]}